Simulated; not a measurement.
{"material": "amorphous SiO₂/largely crystalline HfO₂ with an oxide layer of Ge", "family": "dipole layers between amorphous silica and largely crystalline hafnia", "design": {"dopant": "Ge", "codopant": null, "share": 50}, "added_cations_1e14_per_cm2": {"Ge": 7.26}, "method": "Learned potentials made this structure. NEP89 quenched the two films, and PET-MAD relaxed them, and then, with every mass set to 25 u, melted the middle of the stack at 5000 K, held it at 3200 K for 4.5 ps, cooled it to 1400 K in 9 ps and then to 100 K, and relaxed it. r²SCAN at 500 eV (PAW, Γ point, dipole correction) then relaxed it for up to 12 steps, towards 0.12 eV/Å. Atoms tagged 0 stayed where the potentials put them, and those tagged 2 moved as one body. The undoped stacks' and crystalline oxides' values were calculated beforehand in the DFT code, with the same PAW files. A threshold shift is the vacuum step of a blank, which is the same stack with a layer of HfO₂, less this stack's.", "check_against_measurements": "This method missed its check: for six elements, differences between mean shifts were 0.32 V off, where 0.25 was allowed and predicting no change gives 0.44. That supports a large change's direction, and not its size. The other quantities are unchecked. No measured shift was compared for Ge.", "limits": "There is no silicon channel, gate metal or fixed charge, and the layer was put at the interface by hand. The potentials have no explicit long-range electrostatics. PET-MAD's energies favour large dipoles more than r²SCAN's do, so it probably exaggerates differences between layers. The slab's free faces can set its gap. The melt's height is fixed by an assumed volume for each oxide, which the added thickness mostly repeats.", "note": "This is one small glass. Its step scatters from glass to glass by 0.6 to 1.2 V, depending on the layer, so only the mean of many is a prediction. A state's shares are as the DFT code divides it among the atoms, and another division would give other shares.", "zero_of_the_shifts": "The blank only adds HfO₂ to HfO₂, which should shift nothing, yet its vacuum step lies 0.26 ± 0.05 V from that of the stack with no layer, for an unknown cause. So the zero of these shifts is unsure by about that much, and those from the blank were mostly more negative than the measured ones.", "threshold_shift_of_all_cells_V": {"mean": 0.011, "standard_error": 0.078, "cells": 122, "mean_from_the_stack_with_no_layer": 0.277}, "r2SCAN": {"vacuum_step_hafnia_less_silica_eV": -1.286, "slab_gap_eV": 3.836, "highest_filled_state_shares": {"O": 0.94, "Si": 0.0, "Hf": 0.06, "Ge": 0.0}, "lowest_empty_state_shares": {"O": 0.63, "Si": 0.04, "Hf": 0.08, "Ge": 0.25}, "threshold_shift_V": -1.1, "largest_force_left_eV_per_angstrom": 0.099, "dopants": {"Ge": {"effective_coordination_number": 4.08, "oxygen_bond_angstrom": 1.765, "share_of_its_oxygens_on_Si": 0.43, "share_of_its_oxygens_on_Hf": 0.46}}, "Si_O_Si_bridges": 42, "oxygens_on_one_Si": 12, "O_O_bonds": 0}, "structure_from_the_learned_potentials": {"cell_angstrom": [10.5, 10.5, 29.0], "elements": "O Si Si Si O O O Si O O O Si Si O Si O Si Si Si O Si O O Si O O O Si Si O O O O O Si O O Si O O Si O O O O Si O O Si O O O O Si O Si O O O Si Si O O Si O O O O O O O O Hf O O Hf O O O O Hf O O Hf Hf O Hf O O O Hf O Hf O O O O O Hf O Hf O O O Hf O O Hf O O Hf Hf O O Hf O O O O Hf Hf O O O O Hf O Hf O O Hf O O O Hf O O O Hf O Hf O O Hf O O Ge O O Ge Ge O O O O Ge Ge Ge O O O O O O Ge O Ge O", "tags": "111000111110010001101110010110011100010110000011001010110000011100100001212122111212211222111112212121112212111121222211221111222212112222221121111111111111111111111111", "positions_angstrom": [[0.964, 3.408, 12.231], [3.783, 4.61, 11.217], [6.358, 7.45, 9.119], [1.159, 3.825, 5.918], [6.919, 7.622, 5.934], [6.469, 1.469, 6.155], [0.108, 4.105, 9.823], [0.852, 4.636, 11.156], [2.424, 1.14, 12.378], [8.923, 2.829, 15.792], [3.544, 3.487, 12.337], [8.874, 3.632, 6.244], [10.361, 4.846, 8.419], [2.303, 2.719, 14.512], [3.841, 4.795, 5.722], [1.033, 4.197, 7.505], [7.846, 0.888, 6.833], [8.224, 1.133, 9.933], [4.308, 9.653, 10.024], [4.77, 3.497, 5.323], [6.502, 6.022, 11.831], [9.763, 0.743, 10.008], [1.931, 9.376, 13.423], [8.081, 8.376, 6.818], [1.217, 0.791, 8.155], [4.933, 5.621, 11.741], [1.856, 8.238, 7.336], [6.072, 1.961, 14.284], [0.488, 10.453, 9.37], [8.982, 2.022, 6.537], [10.392, 9.069, 8.788], [2.329, 5.298, 10.964], [5.415, 8.534, 9.825], [6.778, 6.825, 13.24], [2.26, 1.358, 7.052], [3.602, 4.779, 7.321], [3.718, 9.927, 8.546], [2.277, 2.661, 12.899], [2.317, 4.683, 5.13], [7.237, 0.465, 11.064], [5.795, 1.106, 11.563], [7.567, 8.204, 8.377], [1.594, 2.268, 5.904], [10.159, 4.002, 5.292], [4.715, 6.122, 5.4], [6.066, 3.047, 6.206], [7.372, 5.342, 15.558], [4.756, 0.632, 10.453], [0.318, 7.854, 7.811], [0.245, 6.421, 8.585], [1.321, 10.067, 10.694], [8.157, 9.908, 6.277], [0.495, 8.491, 15.688], [4.162, 3.597, 8.264], [10.377, 5.868, 11.549], [7.798, 6.483, 14.483], [7.372, 3.883, 5.682], [3.384, 2.216, 7.865], [7.768, 0.681, 8.418], [3.17, 9.232, 7.169], [5.41, 7.195, 6.41], [4.147, 3.989, 9.787], [6.914, 6.634, 10.388], [2.272, 10.079, 11.999], [5.585, 6.609, 7.925], [2.811, 0.039, 6.276], [3.499, 9.207, 11.364], [9.612, 7.793, 6.69], [8.996, 4.578, 7.566], [4.389, 8.449, 6.478], [5.712, 3.369, 7.778], [5.49, 0.876, 13.152], [4.22, 0.018, 23.442], [2.01, 0.06, 18.241], [5.693, 0.019, 22.057], [3.3, 0.018, 19.743], [2.928, 8.776, 23.814], [8.213, 7.017, 21.862], [3.632, 2.603, 17.077], [10.274, 0.183, 17.129], [0.367, 1.513, 18.738], [8.216, 3.518, 21.864], [2.577, 4.978, 15.931], [4.22, 3.518, 23.444], [6.805, 5.271, 22.348], [10.141, 10.02, 19.501], [0.492, 5.465, 18.42], [5.688, 7.02, 22.054], [0.121, 1.768, 23.865], [0.121, 8.77, 23.867], [5.96, 5.212, 18.136], [1.872, 5.412, 20.184], [8.232, 3.355, 19.708], [7.01, 1.763, 20.275], [7.007, 7.049, 18.27], [2.967, 0.019, 21.856], [5.368, 8.767, 23.87], [1.928, 8.651, 19.985], [9.472, 3.518, 23.445], [8.804, 1.919, 18.24], [1.554, 5.273, 22.343], [1.848, 1.664, 20.253], [7.293, 8.801, 20.159], [6.198, 3.104, 18.079], [1.558, 1.77, 22.341], [0.436, 7.022, 22.052], [9.605, 5.085, 19.864], [6.808, 1.768, 22.35], [7.422, 2.566, 13.516], [9.684, 1.947, 20.348], [5.982, 8.824, 18.526], [8.366, 6.757, 19.748], [5.692, 3.52, 22.057], [6.987, 5.2, 20.198], [1.557, 8.771, 22.34], [0.442, 0.02, 22.051], [0.119, 5.27, 23.867], [5.366, 5.27, 23.87], [7.471, 10.152, 17.933], [2.852, 3.546, 19.745], [9.47, 7.019, 23.444], [8.218, 0.012, 21.864], [4.924, 5.368, 16.474], [8.323, 2.695, 10.432], [4.52, 8.814, 19.994], [8.3, 0.258, 19.757], [2.965, 3.521, 21.86], [9.475, 0.016, 23.443], [8.179, 5.271, 23.818], [8.181, 1.771, 23.819], [8.393, 1.011, 16.396], [2.925, 5.275, 23.814], [6.473, 1.246, 15.681], [4.236, 5.025, 19.296], [6.806, 8.769, 22.347], [2.961, 7.028, 21.858], [0.44, 3.521, 22.052], [2.929, 1.772, 23.813], [4.217, 7.021, 23.442], [5.369, 1.768, 23.87], [0.612, 9.058, 18.053], [5.01, 3.151, 14.657], [8.179, 8.768, 23.82], [3.239, 7.086, 19.695], [8.126, 7.879, 15.274], [7.607, 4.862, 11.977], [3.516, 3.516, 15.541], [5.85, 2.711, 11.342], [8.989, 0.008, 14.766], [10.38, 6.643, 13.06], [8.705, 4.435, 16.331], [4.484, 7.352, 17.979], [1.493, 6.602, 13.733], [2.071, 6.806, 17.903], [9.21, 5.806, 14.019], [7.445, 3.181, 11.864], [4.988, 1.876, 17.969], [3.475, 6.397, 16.63], [9.844, 8.318, 13.096], [8.015, 4.613, 17.967], [9.995, 7.37, 18.648], [4.196, 1.973, 19.598], [4.849, 0.104, 18.128], [3.29, 7.807, 15.548], [9.461, 8.896, 14.722], [1.194, 3.457, 18.498], [1.884, 8.079, 14.575], [10.217, 5.234, 16.642]]}, "structure_after_r2SCAN": {"cell_angstrom": [10.5, 10.5, 29.0], "elements": "O Si Si Si O O O Si O O O Si Si O Si O Si Si Si O Si O O Si O O O Si Si O O O O O Si O O Si O O Si O O O O Si O O Si O O O O Si O Si O O O Si Si O O Si O O O O O O O O Hf O O Hf O O O O Hf O O Hf Hf O Hf O O O Hf O Hf O O O O O Hf O Hf O O O Hf O O Hf O O Hf Hf O O Hf O O O O Hf Hf O O O O Hf O Hf O O Hf O O O Hf O O O Hf O Hf O O Hf O O Ge O O Ge Ge O O O O Ge Ge Ge O O O O O O Ge O Ge O", "tags": "111000111110010001101110010110011100010110000011001010110000011100100001212122111212211222111112212121112212111121222211221111222212112222221121111111111111111111111111", "positions_angstrom": [[0.934, 3.53, 12.245], [3.74, 4.721, 11.158], [6.357, 7.452, 9.109], [1.159, 3.825, 5.918], [6.919, 7.622, 5.934], [6.469, 1.469, 6.155], [0.1, 4.073, 9.803], [0.819, 4.693, 11.104], [2.454, 1.305, 12.233], [9.231, 3.044, 15.411], [3.513, 3.658, 12.328], [8.874, 3.632, 6.244], [10.361, 4.846, 8.419], [2.366, 2.801, 14.469], [3.841, 4.795, 5.722], [1.033, 4.197, 7.505], [7.846, 0.888, 6.833], [8.23, 1.161, 9.912], [4.318, 9.658, 10.019], [4.77, 3.497, 5.323], [6.463, 6.077, 11.796], [9.765, 0.774, 9.996], [1.806, 9.628, 13.332], [8.081, 8.376, 6.818], [1.217, 0.791, 8.155], [4.883, 5.752, 11.65], [1.856, 8.238, 7.336], [6.13, 2.085, 14.198], [0.469, 10.469, 9.341], [8.982, 2.022, 6.537], [10.392, 9.069, 8.788], [2.278, 5.375, 10.871], [5.395, 8.506, 9.836], [6.738, 6.91, 13.182], [2.26, 1.358, 7.052], [3.602, 4.779, 7.321], [3.718, 9.927, 8.546], [2.269, 2.781, 12.852], [2.317, 4.683, 5.13], [7.281, 0.507, 11.078], [5.825, 1.124, 11.56], [7.567, 8.204, 8.377], [1.594, 2.268, 5.904], [10.159, 4.002, 5.292], [4.715, 6.122, 5.4], [6.066, 3.047, 6.206], [7.554, 5.42, 15.496], [4.822, 0.623, 10.429], [0.318, 7.854, 7.811], [0.245, 6.421, 8.585], [1.347, 10.119, 10.626], [8.157, 9.908, 6.277], [0.49, 8.584, 15.457], [4.162, 3.597, 8.264], [10.3, 5.913, 11.41], [7.792, 6.599, 14.391], [7.372, 3.883, 5.682], [3.384, 2.216, 7.865], [7.768, 0.681, 8.418], [3.17, 9.232, 7.169], [5.41, 7.195, 6.41], [4.128, 4.007, 9.782], [6.949, 6.638, 10.359], [2.279, 10.232, 11.919], [5.585, 6.609, 7.925], [2.811, 0.039, 6.276], [3.502, 9.288, 11.381], [9.612, 7.793, 6.69], [8.996, 4.578, 7.566], [4.389, 8.449, 6.478], [5.712, 3.369, 7.778], [5.528, 0.921, 13.16], [4.618, 0.262, 23.047], [2.338, 0.285, 17.838], [6.09, 0.263, 21.662], [3.67, 0.287, 19.331], [3.326, 9.02, 23.419], [8.61, 7.262, 21.468], [3.954, 2.926, 16.894], [10.571, 0.428, 16.717], [0.758, 1.75, 18.359], [8.614, 3.762, 21.469], [2.901, 5.256, 15.65], [4.618, 3.763, 23.05], [7.202, 5.516, 21.954], [10.503, 10.27, 19.107], [0.832, 5.698, 18.105], [6.085, 7.264, 21.66], [0.519, 2.012, 23.47], [0.519, 9.014, 23.472], [6.4, 5.389, 17.617], [2.287, 5.642, 19.774], [8.661, 3.617, 19.374], [7.417, 2.024, 19.886], [7.249, 7.274, 17.929], [3.365, 0.264, 21.461], [5.766, 9.012, 23.475], [2.286, 8.907, 19.608], [9.87, 3.762, 23.05], [9.209, 2.184, 17.894], [1.952, 5.517, 21.948], [2.272, 1.912, 19.835], [7.689, 9.038, 19.773], [6.608, 3.346, 17.662], [1.955, 2.015, 21.947], [0.834, 7.266, 21.657], [10.011, 5.366, 19.599], [7.205, 2.013, 21.955], [7.51, 2.557, 13.423], [10.1, 2.172, 19.992], [6.29, 9.078, 18.173], [8.685, 6.994, 19.364], [6.09, 3.764, 21.663], [7.367, 5.409, 19.798], [1.954, 9.015, 21.945], [0.839, 0.265, 21.656], [0.517, 5.514, 23.472], [5.764, 5.514, 23.476], [7.794, 10.441, 17.589], [3.308, 3.782, 19.267], [9.868, 7.264, 23.05], [8.616, 0.257, 21.469], [5.28, 5.925, 16.08], [8.292, 2.746, 10.343], [4.914, 9.074, 19.694], [8.676, 0.501, 19.404], [3.363, 3.765, 21.466], [9.873, 0.261, 23.049], [8.576, 5.516, 23.423], [8.579, 2.015, 23.424], [8.699, 1.256, 16.128], [3.323, 5.519, 23.419], [6.531, 1.541, 15.691], [4.622, 5.34, 18.762], [7.204, 9.014, 21.953], [3.358, 7.273, 21.464], [0.838, 3.766, 21.657], [3.326, 2.016, 23.418], [4.615, 7.265, 23.048], [5.767, 2.013, 23.476], [0.93, 9.279, 17.684], [5.118, 3.338, 14.438], [8.576, 9.013, 23.426], [3.6, 7.37, 19.309], [8.138, 8.013, 15.128], [7.518, 4.886, 12.014], [3.63, 3.706, 15.325], [5.838, 2.729, 11.333], [8.956, 0.122, 14.497], [10.351, 6.779, 12.869], [9.137, 4.645, 15.996], [4.637, 7.898, 17.556], [1.493, 6.779, 13.459], [2.34, 7.088, 17.548], [9.22, 5.95, 13.891], [7.446, 3.214, 11.792], [5.441, 2.062, 17.487], [3.76, 6.759, 16.304], [9.772, 8.431, 12.871], [8.538, 4.874, 17.67], [10.297, 7.603, 18.276], [4.65, 2.201, 19.184], [5.148, 0.311, 17.728], [3.379, 8.073, 15.159], [9.454, 9.016, 14.511], [1.559, 3.704, 18.12], [1.884, 8.229, 14.342], [10.642, 5.444, 16.25]]}, "run_times": ["melt and quench of 2 cells with the learned potential PET-MAD, 64 runs (168 atoms): 2,081 to 5,471 s each on 4 vCPUs (AMD EPYC, Intel Xeon).", "r²SCAN relaxation, 127 runs (168 atoms): 105 to 749 s each on 16 vCPUs (AMD EPYC, Intel Xeon).", "HSE06 single point, 4 runs (168 atoms): 431 to 1,491 s each on 16 vCPUs (AMD EPYC, Intel Xeon)."]}